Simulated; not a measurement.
{"formula": "K3Pb2PaTe6", "space_group": "C2/m", "property": "Bader charges", "method": {"name": "r²SCAN+rVV10, with Bader's analysis of the density", "program": "our DFT code", "known_error": "In our tests on over 100 crystals, our DFT code's and VASP's mean charges of an element differed by 0.01 e in the median, and by about 0.3 e at most, in perchlorates, where our DFT code's match a calculation with all the electrons."}, "notes": ["A Bader charge is not an oxidation state: in a salt it's usually smaller, and in an alloy it also counts how the atoms share the space.", "Our own script averages the atoms' charges, and gives any maximum of the density on a bond between two like atoms of a non-metal or metalloid to those atoms.", "The values leave out spin–orbit coupling.", "The remaining notes are on the crystal's structure and ground state.", "Few compounds of Pa have been made, so a missing competing phase is likelier than usual.", "Without spin–orbit coupling, the gap in r²SCAN+rVV10 of a compound of Pb, Bi or Po can be far wider than the real one, as it is in PbTe and Bi₂Te₃.", "With spin–orbit coupling a gap in r²SCAN+rVV10 is usually too narrow, so it needn't be nearer the real one than the gap without."], "structure": {"cell": {"a": 8.007, "b": 13.85, "c": 8.409, "beta": 108.46}, "sites": [["K", "2a", 0, 0, 0], ["K", "4g", 0, 0.3244, 0], ["Pb", "4h", 0, 0.1648, 0.5], ["Pa", "2d", 0, 0.5, 0.5], ["Te", "4i", 0.2621, 0, 0.7169], ["Te", "8j", 0.2268, 0.3439, 0.7135]], "relaxed_in": "r²SCAN+rVV10", "starting_structure": "a calculated one from the Alexandria database"}, "values": {"mean_charges_e": {"K": 0.79, "Pb": 0.8, "Pa": 1.94, "Te": -0.99}, "mean_basin_volumes_Å3": {"K": 22.7, "Pb": 27.9, "Pa": 22.5, "Te": 49.3}}, "ground_state": {"method": "r²SCAN+rVV10", "program": "our DFT code", "energy_above_hull_meV_per_atom": 0, "magnetic_order": "none"}, "run_times": {"this_property": ["Our DFT code, r²SCAN+rVV10 single point with Bader charges (12 atoms, 100 k-points): 35 s on 16 vCPUs (Intel Xeon)."]}}